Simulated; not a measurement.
{"formula": "Li13Sn5", "space_group": "P-3m1", "property": "electric field gradients and quadrupole couplings", "method": {"name": "r²SCAN", "program": "dft", "known_error": "In our tests on 74 crystals, 83 quadrupole couplings of various elements lay typically 10% from the measured ones, and within 25% four times in five, though small ones can be far off."}, "notes": ["The gradients are for atoms at rest. Vzz is the tensor's principal value of largest size. A coupling is the size of eQVzz/h, for the isotope's tabulated quadrupole moment Q (Stone, IAEA, INDC(NDS)-0833, 2021). A site's number counts its element's sites in the structure's order.", "Spin–orbit coupling is left out, which can move the gradients at and beside Sn. In our tests it moved some heavy elements' by next to nothing, and Bi's in Bi₂Se₃ by over half."], "caution": "Some of these results are doubtful; see the notes after them.", "structure": {"cell": {"a": 4.684, "c": 17.044}, "sites": [["Li", "1a", 0, 0, 0], ["Li", "2c", 0, 0, 0.1723], ["Li", "2c", 0, 0, 0.337], ["Li", "2d", "1/3", "2/3", 0.0534], ["Li", "2d", "1/3", "2/3", 0.2171], ["Li", "2d", "1/3", "2/3", 0.3891], ["Li", "2d", "1/3", "2/3", 0.5541], ["Sn", "1b", 0, 0, 0.5], ["Sn", "2d", "1/3", "2/3", 0.7226], ["Sn", "2d", "1/3", "2/3", 0.8913]], "relaxed_in": "r²SCAN", "starting_structure": "a measured one from the Crystallography Open Database"}, "values": {"sites": {"Li1": {"Vzz_1e21_V_per_m2": -0.04, "asymmetry": 0.0, "Vzz_axis": "along c (towards a neighbouring Li)", "isotope": "7Li", "quadrupole_coupling_size_MHz": 0.041, "highest_NQR_line_MHz": 0.02}, "Li2": {"Vzz_1e21_V_per_m2": 0.0}, "Li3": {"Vzz_1e21_V_per_m2": -0.07, "asymmetry": 0.0, "Vzz_axis": "along c (along its bonds to Li and Sn)", "isotope": "7Li", "quadrupole_coupling_size_MHz": 0.069, "highest_NQR_line_MHz": 0.034}, "Li4": {"Vzz_1e21_V_per_m2": 0.03}, "Li5": {"Vzz_1e21_V_per_m2": 0.01}, "Li6": {"Vzz_1e21_V_per_m2": -0.02}, "Li7": {"Vzz_1e21_V_per_m2": 0.08, "asymmetry": 0.0, "Vzz_axis": "along c (along its bonds to Li and Sn)", "isotope": "7Li", "quadrupole_coupling_size_MHz": 0.074, "highest_NQR_line_MHz": 0.037}, "Sn1": {"Vzz_1e21_V_per_m2": -8.84, "asymmetry": 0.0}, "Sn2": {"Vzz_1e21_V_per_m2": 10.4, "asymmetry": 0.0}, "Sn3": {"Vzz_1e21_V_per_m2": 6.51, "asymmetry": 0.0}}}, "ground_state": {"method": "r²SCAN", "program": "dft", "energy_above_hull_meV_per_atom": 0, "magnetic_order": "none"}, "notes_on_the_results": {"notes": ["At Li2, Vzz is under 0.005 in size, and is counted as zero.", "At Sn1, Sn2 and Sn3, a coarser mesh of k-points may change the gradient by up to a quarter, or by 0.04 × 10²¹ V/m² where it is small.", "At Li4 the asymmetry comes out as 0.00, with Vzz along c (along its bonds to Li and Sn), and 7Li's coupling and highest NQR line as 0.033 and 0.016 MHz. Only Vzz is given as a value, and it shows only that the gradient is near zero, since in a metal so small a one may be mostly the k-mesh's noise.", "At Li5 the asymmetry comes out as 0.00, with Vzz along c (towards a neighbouring Li), and 7Li's coupling and highest NQR line as 0.0095 and 0.0048 MHz. Only Vzz is given as a value, and it shows only that the gradient is near zero, since in a metal so small a one may be mostly the k-mesh's noise.", "At Li6 the asymmetry comes out as 0.00, with Vzz along c (towards a neighbouring Li), and 7Li's coupling and highest NQR line as 0.018 and 0.009 MHz. Only Vzz is given as a value, and it shows only that the gradient is near zero, since in a metal so small a one may be mostly the k-mesh's noise."]}, "run_times": {"this_property": ["r²SCAN single point with electric field gradients, 2 runs (18 atoms): 6 s (324 k-points) and 12 s (784 k-points) on 16 vCPUs (AMD EPYC)."]}}